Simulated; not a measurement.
{"formula": "ScSe2", "space_group": "C2/m", "property": "band gap", "method": {"name": "HSE06, without phonons or spin–orbit coupling, but for the values that name the coupling", "program": "dft"}, "notes": ["HSE06's band edges were sought on its k-mesh, at points where the ground state's bands lie at or near their edges, and where its own levels pointed to a narrower gap. So a place that symmetry doesn't fix is usually taken from those bands, and is only rough.", "Coordinates of k are in the reciprocal axes of the conventional cell."], "values": {"band_gap_eV": 0.9, "gap_type": "indirect", "valence_top_at": "zone-boundary point k = (1, 0, 0)", "conduction_bottom_at": "near k = (0, 0.33, 0)", "least_direct_gap_eV": 1.69, "least_direct_gap_at": "zone-boundary point k = (1, 0, 0)", "band_gap_with_spin_orbit_eV": 0.88}, "structure": {"cell": {"a": 14.258, "b": 3.891, "c": 5.368, "beta": 99.62}, "sites": [["Sc", "4i", 0.1761, 0, 0.2167], ["Se", "4i", 0.1872, 0, 0.7227], ["Se", "4i", 0.4589, 0, 0.7885]], "relaxed_in": "r²SCAN", "starting_structure": "a calculated one from the Alexandria database"}, "ground_state": {"method": "r²SCAN", "program": "dft", "energy_above_hull_meV_per_atom": 58, "band_gap_eV": 0.41, "magnetic_order": "none"}, "notes_on_the_results": {"notes": ["The gap with spin–orbit coupling is HSE06's, less the 0.02 eV that the coupling takes from the gap in r²SCAN on this structure."], "on_the_method": {"known_error": "In our tests on 27 semiconductors to which it gave under 1 eV, HSE06 missed the measured gap by 0.2 eV on average."}}, "run_times": {"this_property": ["HSE06 single point with band energies (6 atoms, 135 k-points, bands at 6 k-points): 95 s on 16 vCPUs (AMD EPYC).", "r²SCAN+SOC single point with band energies (6 atoms, 135 k-points, with a search for the band edges over many further k-points): 43 s on 16 vCPUs (AMD EPYC).", "Together these used 37 vCPU-minutes.", "Of these, the runs added for a study of the band edges with spin–orbit coupling (methods run: r²SCAN+SOC) used 11 vCPU-minutes.", "A calculation may also rest on runs that weren't added for it."]}}